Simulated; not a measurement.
{"formula": "Sr2GeSe4", "space_group": "Ama2", "property": "lattice thermal conductivity", "of": {"temperature_K": 600}, "method": {"name": "the phonons' Boltzmann equation with three-phonon, four-phonon and isotope scattering, and wave-like tunnelling between branches, on forces from r²SCAN+rVV10", "program": "The DFT code, phono3py 4.13 and FourPhonon 1.3, with our own scripts for the force constants", "known_error": "In our tests near 300 K, some in PBEsol, crystals that were too anharmonic for this method or had imaginary modes came out at 0.3 to 4 times the measured value."}, "notes": ["An element's sites are numbered in the order in which the structure lists them.", "Wavevectors q are in the reciprocal axes of the conventional cell.", "The remaining notes are on the crystal's structure and ground state.", "The gap in r²SCAN+rVV10 is typically 20 to 30% too narrow, by our tests."], "caution": "Some of these results are doubtful; see the notes after them.", "values": {"conductivity_W_per_m_K": null}, "structure": {"cell": {"a": 10.277, "b": 10.537, "c": 7.426}, "sites": [["Sr", "4a", 0, 0, 0], ["Sr", "4b", 0.25, 0.1921, 0.4456], ["Ge", "4b", 0.25, 0.2749, 0.9635], ["Se", "4b", 0.25, 0.0763, 0.8119], ["Se", "4b", 0.25, 0.4312, 0.7342], ["Se", "8c", 0.0605, 0.2828, 0.1435]], "relaxed_in": "r²SCAN+rVV10", "starting_structure": "a measured one from the Crystallography Open Database"}, "ground_state": {"method": "r²SCAN+rVV10", "program": "dft", "energy_above_hull_meV_per_atom": 0, "magnetic_order": "none"}, "notes_on_the_results": {"notes": ["The conductivity isn't settled, since at 600 K the calculated widths of its phonons are on average 8.8% of their frequencies, and we trust this perturbation theory only up to 8%. Without four-phonon scattering, whose calculated rates are unsure once they are so high, the mean width would be 5.4%. The fitted force constants give no imaginary phonon.", "The solution itself came to 0.41 W/(m K), as a mean over directions. That and the figures below may be far off, and count as no values. In our tests, crystals that were too anharmonic mostly came out at 0.4 to 0.9 times their measured conductivities, but CuI at 4 times. The force constants were fitted to the forces in 100 randomly displaced supercells, with Born charges found by perturbation theory with r²SCAN.", "By direction, the solution came to 0.41 W/(m K) along a, 0.38 along b and 0.45 along c.", "The heat capacity is 1.43 MJ/(m³ K). In displacements as large as classical thermal motion's, the cubic forces are 27% of the harmonic ones. The strongest bonds set that figure, which says little of a loosely held atom. Over all the modes, most of which carry little heat, the phonons' widths are on average 8.8% of their frequencies, and would be 5.4% without four-phonon scattering. Four-phonon collisions make 25% of the scattering of those that carry the heat.", "Half of the heat is carried by phonons below 31 cm⁻¹, and nine tenths below 139, in a spectrum that reaches 292 and whose widest gap runs from 206 to 261. Half is carried by free paths of over 2.7 nm, in modes that hold 0.97% of the heat capacity. Half is carried by phonons that are faster than 1.6 km/s, and half by those that live longer than 2.0 ps. These medians follow whichever modes still carry the heat, so more scattering can raise them.", "By frequency, in steps of 20 cm⁻¹ from zero, the shares of the heat are 26, 28, 14, 9, 5, 4, 3, 2 and 4%, with 4% above 180. By branch, counted from the lowest at each wavevector, the first 6 carry 15, 21, 18, 5, 4 and 4%, and the other 36 together 33%.", "These are the 8 modes with the largest shares of the heat on this mesh of 630 wavevectors, each with its number of equivalent wavevectors, its frequency, speed and lifetime, and their joint share: branch 3 at q = (0, 0, 1/9), ×2, 20 cm⁻¹, 3.8 km/s, 8.4 ps, 3.4%; branch 3 at q = (0, 1/5, 0), ×2, 20 cm⁻¹, 3.1 km/s, 8.0 ps, 2.9%; branch 1 at q = (1/7, 0, 0), ×2, 9 cm⁻¹, 1.9 km/s, 26 ps, 2.4%; branch 3 at q = (0, 1/5, 1/9), ×4, 27 cm⁻¹, 3.3 km/s, 4.0 ps, 2.4%; branch 3 at q = (1/7, 1/5, 0), ×4, 25 cm⁻¹, 3.1 km/s, 4.2 ps, 2.2%; branch 2 at q = (1/7, 1/5, 1/9), ×8, 18 cm⁻¹, 1.9 km/s, 6.3 ps, 2.1%; branch 3 at q = (1/7, 0, 1/9), ×4, 25 cm⁻¹, 3.4 km/s, 3.8 ps, 2.1%; branch 2 at q = (0, 1/5, 1/9), ×4, 16 cm⁻¹, 2.0 km/s, 8.4 ps, 1.8%. The modes nearest Γ also stand for the longer waves that the mesh misses, so their shares, and those of the lowest frequencies, depend on the mesh. The four-phonon rates are sampled at random, so the lifetime and share of a mode that is scattered mostly that way can be far off.", "It would be 22% higher without four-phonon scattering, 1% higher with one isotope of each element, and the same by relaxation times. Tunnelling between modes gives 51% of it, or 0.21 W/(m K), which is left out of the shares of the heat above. Our own correction for the longest sound waves, which phono3py's mesh samples poorly, gives 6% of the conductivity. In grains of 100 nm, whose walls scatter every phonon, it is 0.39 W/(m K), or 95% as much. Of the heat in those grains, tunnelling aside, half is carried below 38 cm⁻¹ and nine tenths below 145, and the lowest three branches carry 50%. With the bulk crystal's tunnelling, the conductivity within such a grain is 0.39 W/(m K) along a, 0.36 along b and 0.43 along c. Tunnelling isn't calculated again for the mean values without four-phonon scattering, with one isotope of each element and in grains, but is held at 0.21 W/(m K).", "By the fitted force constants, the lowest optical mode at Γ is 39 cm⁻¹, with 64% of its kinetic energy on Sr (35% on Sr2 and 29% on Sr1) and 36% on Se (26% on Se3); and the lowest mode of the waves that double the cell, at q = (0, 1/2, 1/2), is 27 cm⁻¹, with 65% of its kinetic energy on Sr (36% on Sr2 and 29% on Sr1) and 35% on Se (21% on Se3). Under 40 cm⁻¹ the fit can be off by tens of cm⁻¹, and can hide a weak instability.", "At 600 K its phonons are strongly damped. Heat then also shifts their frequencies, which is left out, and can change the value by a third or more.", "A separate calculation of its harmonic spectrum, by frozen waves, found no imaginary mode at its own wavevectors."]}, "run_times": {"this_property": ["Drawing of randomly displaced supercells: 2 s on 4 vCPUs (AMD EPYC).", "r²SCAN+rVV10 single point, 104 runs: from 13 s (42 atoms, 6 k-points) to 71 s (70 atoms, 12 k-points) on 16 vCPUs (AMD EPYC), summing to 45 min.", "r²SCAN DFPT permittivity and Born charges with their ground state (14 atoms, 48 k-points, further k-points of its own for the field's response): 40 s on 16 vCPUs (AMD EPYC).", "phono3py and FourPhonon, phonon Boltzmann transport with three-phonon scattering and randomly sampled four-phonon processes, after a fit of force constants to given forces (14 atoms, 630 three-phonon q-points): 4.0 min on 16 vCPUs (Intel Xeon).", "Together these used 13 vCPU-hours."]}}